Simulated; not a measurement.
{"formula": "BaBi2O6", "space_group": "P-31m", "property": "lattice thermal conductivity", "of": {"temperature_K": 300}, "method": {"name": "the phonons' Boltzmann equation with three-phonon, four-phonon and isotope scattering, and wave-like tunnelling between branches, on forces from r²SCAN", "program": "The DFT code, phono3py 4.13 and FourPhonon 1.3, with our own scripts for the force constants", "known_error": "In our test of r²SCAN near 300 K on 44 crystals that are bonded in three dimensions, it lay typically 13% above single crystals' measured values and 50% above polycrystals', and one in ten was off by a factor of 2."}, "notes": ["The crystal is taken as perfectly ordered, and any mixing of its elements on one kind of site, as in a solid solution, would usually lower the conductivity, and greatly if their masses differ widely.", "The conductivity is a mean over directions, for the perfect lattice as it is at 0 K, whether or not that survives to this temperature.", "The force constants were fitted to the forces in 100 randomly displaced supercells, with Born charges found by perturbation theory with r²SCAN.", "The strongest bonds set the cubic forces' share, which says little of a loosely held atom.", "The carriers' medians are weighted by the heat that each mode carries, and that of the free path needn't be the product of the other two. These medians follow whichever modes still carry the heat, so more scattering can raise them.", "Branches are counted from the lowest at each wavevector.", "The phonons' mesh has 1,089 wavevectors, and a listed mode's share of the heat is that of all its equivalent wavevectors together. The modes nearest Γ also stand for the longer waves that the mesh misses, so their shares, and those of the lowest frequencies, depend on the mesh.", "Tunnelling between branches is in the conductivity, and is left out of the shares of the heat and of the medians.", "The grains' walls are taken to scatter every phonon. The values by axis within one grain have the bulk crystal's tunnelling.", "Wavevectors q are in the reciprocal axes of the conventional cell.", "The vibrations are calculated without spin–orbit coupling, which can shift them with such heavy atoms.", "The remaining notes are on the crystal's structure and ground state.", "The gap in r²SCAN is typically 20 to 30% too narrow, by our tests."], "caution": "Some of these results are doubtful; see the notes after them.", "structure": {"cell": {"a": 5.606, "c": 5.779}, "sites": [["Ba", "1a", 0, 0, 0], ["Bi", "2d", "1/3", "2/3", 0.5], ["O", "6k", 0.3805, 0, 0.295]], "relaxed_in": "r²SCAN", "starting_structure": "a calculated one, made by putting other elements into a structure from the Materials Project or the Crystallography Open Database and relaxing it with the learned potential PET-OMat"}, "values": {"conductivity_W_per_m_K": 4.2, "conductivity_by_axis_W_per_m_K": {"a": 5.0, "b": 5.0, "c": 2.6}, "isotopically_pure_conductivity_W_per_m_K": 4.2, "conductivity_in_100_nm_grains_W_per_m_K": 3.0, "conductivity_by_axis_within_one_100_nm_grain_W_per_m_K": {"a": 3.6, "b": 3.6, "c": 1.9}, "frequency_below_which_heat_is_carried_in_100_nm_grains_cm-1": {"50%": 57, "90%": 216}, "percent_of_heat_by_the_lowest_three_branches_in_100_nm_grains": 68, "lattice_thermal_diffusivity_mm2_per_s": 2.2, "isochoric_heat_capacity_MJ_per_m3_K": 1.92, "heat_carriers": {"median_free_path_nm": 22, "median_speed_km_per_s": 1.9, "median_lifetime_ps": 13, "percent_of_heat_capacity_that_carries_half_the_heat": 2.3}, "frequency_below_which_heat_is_carried_cm-1": {"50%": 49, "90%": 196}, "percent_of_heat_by_frequency_cm-1": {"0 to 50": 51, "50 to 100": 31, "100 to 150": 5, "150 to 200": 3, "200 to 250": 4, "250 to 300": 2, "over 300": 4}, "percent_of_heat_by_branch": {"1": 22, "2": 23, "3": 30, "4": 3, "5": 2, "6": 1, "7 to 27": 18}, "modes_that_carry_the_most_heat": [{"branch": 3, "at": "q = (1/11, 0, 0)", "equivalent_wavevectors": 6, "frequency_cm-1": 30, "speed_km_per_s": 4.8, "lifetime_ps": 56, "percent_of_heat": 7.9}, {"branch": 2, "at": "q = (1/11, 0, 1/9)", "equivalent_wavevectors": 12, "frequency_cm-1": 20, "speed_km_per_s": 2.2, "lifetime_ps": 60, "percent_of_heat": 3.4}, {"branch": 3, "at": "q = (1/11, 0, 1/9)", "equivalent_wavevectors": 12, "frequency_cm-1": 36, "speed_km_per_s": 4.2, "lifetime_ps": 15, "percent_of_heat": 2.9}, {"branch": 1, "at": "q = (1/11, 0, 1/9)", "equivalent_wavevectors": 12, "frequency_cm-1": 19, "speed_km_per_s": 2.5, "lifetime_ps": 39, "percent_of_heat": 2.8}, {"branch": 3, "at": "q = (1/11, 1/11, 0)", "equivalent_wavevectors": 6, "frequency_cm-1": 51, "speed_km_per_s": 4.6, "lifetime_ps": 24, "percent_of_heat": 2.4}, {"branch": 3, "at": "q = (2/11, 0, 1/9)", "equivalent_wavevectors": 12, "frequency_cm-1": 61, "speed_km_per_s": 4.1, "lifetime_ps": 13, "percent_of_heat": 1.9}, {"branch": 3, "at": "q = (2/11, 0, 0)", "equivalent_wavevectors": 6, "frequency_cm-1": 59, "speed_km_per_s": 4.5, "lifetime_ps": 17, "percent_of_heat": 1.5}, {"branch": 2, "at": "q = (1/11, 0, 0)", "equivalent_wavevectors": 6, "frequency_cm-1": 16, "speed_km_per_s": 2.6, "lifetime_ps": 35, "percent_of_heat": 1.5}], "heat_capacity_weighted_anharmonic_linewidth_percent_of_frequency": 1.5, "cubic_forces_at_classical_thermal_displacements_percent_of_harmonic": 15, "four_phonon_percent_of_heat_carrying_phonons_scattering": 7, "tunnelling_percent_of_conductivity": 3}, "ground_state": {"method": "r²SCAN", "program": "dft", "energy_above_hull_meV_per_atom": 0, "magnetic_order": "none"}, "notes_on_the_results": {"notes": ["The conductivity would be 7% higher without four-phonon scattering, and 1% higher in the relaxation-time approximation.", "Our own correction for the longest sound waves, which phono3py's mesh samples poorly, gives 9% of the conductivity.", "Tunnelling isn't calculated again for the mean values without four-phonon scattering, with one isotope of each element and in grains, but is held at 0.14 W/(m K).", "By the fitted force constants, the lowest optical mode at Γ is 86 cm⁻¹, moving the atoms mostly perpendicular to c, with 79% of its kinetic energy on Ba and 17% on Bi; and the lowest mode of the waves that double the cell, at L, is 26 cm⁻¹, moving the atoms mostly perpendicular to c, with 46% of its kinetic energy on Bi, 42% on Ba and 13% on O. Under 40 cm⁻¹ the fit can be off by tens of cm⁻¹, and can hide a weak instability.", "A separate calculation of its harmonic spectrum, by frozen waves, found no imaginary mode at its own wavevectors.", "The remaining notes are on the crystal's structure and ground state.", "Learned potentials relaxed some other structures of this formula and put them higher, and DFT didn't calculate them, so one may still be lower."]}, "run_times": {"this_property": ["Drawing of randomly displaced supercells: 1 s on 4 vCPUs (AMD EPYC).", "r²SCAN single point, 34 runs: from 6 s (45 atoms, 2×2×2 k-mesh) to 14 s (45 atoms, 18 k-points) on 16 vCPUs (AMD EPYC), summing to 5.4 min.", "r²SCAN single point, 70 runs: from 9 s (27 atoms, 12 k-points) to 27 s (36 atoms, 12 k-points) on 4 vCPUs, summing to 20 min.", "r²SCAN DFPT permittivity and Born charges with their ground state (9 atoms, 5×5×5 k-mesh, further k-points of its own for the field's response): 10 s on 16 vCPUs (AMD EPYC).", "phono3py and FourPhonon, phonon Boltzmann transport with three-phonon scattering and randomly sampled four-phonon processes, after a fit of force constants to given forces (9 atoms, 1,089 three-phonon q-points): 12 min on 16 vCPUs (AMD EPYC).", "Together these used 6.1 vCPU-hours."]}}